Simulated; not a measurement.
{"title": "The residual resistivity of amorphous Ru60Ta15C25", "composition, at.%": {"Ru": 60.0, "Ta": 15.0, "C": 25.0}, "series": ["The residual resistivity of amorphous Ru–Ta–C with Ru:Ta about 4:1", "The residual resistivity of amorphous Ru–Ta–C with about 25 at.% C"], "method": "The Kubo–Greenwood formula, summed by our own script on the levels and velocities of plane-wave PAW DFT in VASP 6.6.1, in r²SCAN, PBEsol and LDA, all on structures that PBEsol relaxed at 520 eV on 2×2×2 k-points. Each method has one self-consistent run on each cell, on 8 other inequivalent k-points, at 400 eV, with a Gaussian smearing of 0.1 eV and the PBE PAW datasets C, Ru and Ta. The runs have no spin, and no moments were tried. A periodic cell conducts perfectly by itself, so each one's conductivity, as a mean over directions, was summed with an added scattering rate η of 0.1 to 0.5 eV (a Lorentzian's half width), and fitted to 1/(ρ + aη) + cη. The result is the cells' mean ρ, and the extrapolation is our own. The atoms are at rest, so it leaves out phonons, as well as grain boundaries, surfaces, spin–orbit coupling and localisation beyond the cell.", "structures found by": "Three glasses of 140 atoms in a cube were quenched on the learned potential PET-MAD-XS, which has no spin, with every mass set to 40 u. Each random packing was held at 4200 K for 4 ps, cooled to 1260 K at a fixed volume, in 20 ps, and then further at zero pressure. The learned potential PET-MAD relaxed its atoms, and PBEsol then relaxed those and its volume. That is a far faster quench than any real one, and a deposited film may be less dense, differently ordered, partly crystalline or of several phases.", "our tests": "We haven't tested the size of the glass's cell, or the speed of its quench.", "lab check": "This method missed its lab check on glasses. r²SCAN (or PBEsol, for one with moments) was off by a factor of 1.5 on average, where our limit for passing is 1.35, against the measured resistivities of 14 amorphous alloys of transition metals with Si, Al or N. It was too low for 12 of them, and sevenfold too low for the richest in Si. It also put two of Ti with Si in the wrong order, among three pairs that differ only in composition. All were of two elements, only one had N, and none had Cu, Ru, Rh, Ir, B, C, O or two transition metals.", "results": {"r²SCAN": {"the residual resistivity, in µΩ·cm": 143, "the same from each cell alone, µΩ·cm": [144, 157, 129], "the same from η of 0.2 to 0.6 eV, µΩ·cm": 143, "states at the Fermi level, per eV and atom": 0.67}, "PBEsol": {"the residual resistivity, in µΩ·cm": 138, "the same from each cell alone, µΩ·cm": [139, 151, 124], "the same from η of 0.2 to 0.6 eV, µΩ·cm": 138, "states at the Fermi level, per eV and atom": 0.71}, "LDA": {"the residual resistivity, in µΩ·cm": 137, "the same from each cell alone, µΩ·cm": [137, 149, 123], "the same from η of 0.2 to 0.6 eV, µΩ·cm": 136, "states at the Fermi level, per eV and atom": 0.71}}, "the methods' range, as % of their mean": 4, "each element's rough share of the states at the Fermi level within the atoms' spheres, in r²SCAN, %": {"Ru": 86, "Ta": 11, "C": 3}, "the relaxed cells, in PBEsol": {"density, g/cm³": 12.2, "shortest and typical distance from an atom of the first element to the nearest of the second, Å": {"Ta–Ta": [2.74, 3.05], "Ta–C": [2.07, 2.2], "Ta–Ru": [2.48, 2.61], "C–C": [1.44, 2.99], "C–Ru": [1.92, 2.0], "Ru–Ru": [2.36, 2.59]}}, "the first cell": {"vectors, Å": [[12.011, 0.0, 0.0], [0.0, 12.011, 0.0], [0.0, 0.0, 12.011]], "atoms, Å": [["C", 3.32, 11.57, 7.29], ["C", 7.65, 5.55, 1.57], ["C", 9.4, 8.77, 8.2], ["C", 4.51, 2.45, 4.29], ["C", 5.03, 11.37, 11.2], ["C", 1.3, 7.41, 5.81], ["C", 3.86, 6.98, 0.96], ["C", 8.68, 10.27, 4.25], ["C", 9.45, 1.19, 6.12], ["C", 9.88, 10.88, 1.27], ["C", 2.77, 3.87, 11.33], ["C", 6.74, 6.71, 10.86], ["C", 9.49, 8.59, 11.43], ["C", 6.74, 0.14, 2.07], ["C", 5.65, 4.17, 7.69], ["C", 2.29, 5.37, 3.49], ["C", 1.73, 0.65, 0.42], ["C", 8.11, 2.87, 0.13], ["C", 5.81, 9.86, 6.72], ["C", 9.63, 2.66, 2.69], ["C", 2.78, 5.23, 6.61], ["C", 4.67, 3.75, 1.72], ["C", 11.99, 0.51, 3.66], ["C", 11.07, 7.68, 2.78], ["C", 7.71, 4.81, 4.97], ["C", 0.01, 2.04, 7.04], ["C", 0.65, 0.37, 11.52], ["C", 7.09, 11.62, 9.2], ["C", 11.42, 5.94, 8.46], ["C", 10.86, 11.25, 8.71], ["C", 10.1, 1.1, 10.36], ["C", 5.92, 8.31, 1.78], ["C", 2.31, 9.42, 2.58], ["C", 10.78, 4.56, 10.88], ["C", 8.32, 3.66, 8.86], ["Ru", 11.3, 3.8, 6.4], ["Ru", 0.44, 9.16, 3.06], ["Ru", 10.69, 10.7, 4.3], ["Ru", 10.38, 6.53, 11.51], ["Ru", 7.52, 9.18, 2.69], ["Ru", 4.4, 5.73, 8.09], ["Ru", 7.13, 9.28, 5.27], ["Ru", 7.97, 5.2, 11.36], ["Ru", 1.94, 2.68, 0.78], ["Ru", 11.08, 3.87, 3.91], ["Ru", 2.48, 7.13, 2.54], ["Ru", 4.35, 3.2, 9.07], ["Ru", 6.45, 10.15, 10.39], ["Ru", 5.96, 7.63, 9.17], ["Ru", 10.75, 11.65, 11.6], ["Ru", 3.53, 10.93, 3.27], ["Ru", 11.62, 11.44, 2.05], ["Ru", 5.82, 10.76, 0.96], ["Ru", 3.53, 7.32, 9.84], ["Ru", 8.6, 11.51, 2.6], ["Ru", 8.14, 2.66, 5.36], ["Ru", 9.51, 10.05, 9.88], ["Ru", 0.65, 11.41, 9.78], ["Ru", 0.88, 4.58, 2.3], ["Ru", 4.52, 2.9, 11.84], ["Ru", 11.58, 9.43, 8.31], ["Ru", 1.61, 0.82, 7.57], ["Ru", 6.62, 3.88, 1.25], ["Ru", 3.89, 9.11, 1.49], ["Ru", 6.71, 1.32, 0.4], ["Ru", 8.3, 0.3, 10.64], ["Ru", 3.84, 9.77, 11.02], ["Ru", 3.35, 5.04, 0.87], ["Ru", 5.21, 5.35, 10.66], ["Ru", 11.71, 8.96, 11.04], ["Ru", 3.16, 11.61, 9.31], ["Ru", 0.51, 1.89, 5.05], ["Ru", 9.68, 5.22, 9.2], ["Ru", 1.61, 4.27, 5.06], ["Ru", 7.05, 5.26, 8.69], ["Ru", 11.77, 2.15, 2.19], ["Ru", 5.12, 7.86, 6.39], ["Ru", 1.91, 10.17, 7.2], ["Ru", 0.04, 9.0, 5.83], ["Ru", 4.25, 10.65, 5.76], ["Ru", 3.17, 3.47, 3.1], ["Ru", 10.04, 1.29, 4.15], ["Ru", 7.37, 6.77, 4.04], ["Ru", 7.4, 9.47, 8.05], ["Ru", 0.76, 5.83, 7.02], ["Ru", 6.21, 11.75, 7.44], ["Ru", 1.85, 9.17, 9.62], ["Ru", 5.53, 0.8, 9.87], ["Ru", 0.6, 6.89, 9.71], ["Ru", 11.75, 2.27, 11.49], ["Ru", 8.5, 4.31, 3.17], ["Ru", 7.55, 1.87, 2.91], ["Ru", 5.57, 6.29, 2.04], ["Ru", 8.18, 11.82, 5.4], ["Ru", 4.22, 1.31, 7.42], ["Ru", 0.65, 4.85, 11.67], ["Ru", 9.41, 1.59, 0.94], ["Ru", 8.28, 10.22, 0.26], ["Ru", 5.32, 7.79, 11.79], ["Ru", 9.4, 2.99, 10.53], ["Ru", 2.51, 4.93, 9.75], ["Ru", 9.51, 9.71, 6.49], ["Ru", 6.17, 5.43, 6.11], ["Ru", 4.46, 9.57, 8.29], ["Ru", 5.19, 8.47, 3.74], ["Ru", 3.66, 0.42, 0.17], ["Ru", 11.46, 1.54, 8.95], ["Ru", 10.27, 8.87, 1.32], ["Ru", 10.39, 7.21, 7.26], ["Ru", 1.23, 11.22, 4.72], ["Ru", 0.1, 4.11, 9.25], ["Ru", 2.24, 7.8, 11.93], ["Ru", 9.53, 6.41, 2.2], ["Ru", 8.75, 4.74, 6.73], ["Ru", 1.99, 0.76, 2.49], ["Ru", 9.47, 2.54, 7.74], ["Ru", 6.0, 11.19, 3.69], ["Ru", 6.7, 2.52, 7.73], ["Ru", 9.76, 5.82, 4.89], ["Ta", 8.53, 7.52, 9.78], ["Ta", 2.98, 1.19, 5.07], ["Ta", 10.24, 4.14, 1.01], ["Ta", 7.91, 7.26, 6.78], ["Ta", 8.91, 0.05, 8.01], ["Ta", 2.61, 7.62, 7.51], ["Ta", 6.67, 3.06, 10.36], ["Ta", 3.85, 6.13, 4.85], ["Ta", 2.11, 1.93, 10.14], ["Ta", 0.24, 6.93, 1.17], ["Ta", 5.92, 4.02, 3.77], ["Ta", 11.33, 11.82, 6.57], ["Ta", 4.24, 3.6, 6.14], ["Ta", 7.83, 7.59, 0.67], ["Ta", 4.82, 1.41, 2.37], ["Ta", 5.98, 1.28, 5.31], ["Ta", 0.24, 6.49, 4.27], ["Ta", 1.46, 10.31, 0.53], ["Ta", 2.59, 8.83, 4.78], ["Ta", 9.68, 8.26, 4.29], ["Ta", 1.88, 3.38, 7.56]]}, "notes_on_the_results": {"doubts": ["Up to 6 of a cell's light atoms ended within 1.6 Å of another, and so are bonded to each other."]}, "run_times": ["melting and quenching, on the learned potential PET-MAD-XS, 3 runs (140 atoms): 1,278 to 1,279 s each on 4 vCPUs (AMD EPYC).", "relaxations with the learned potential PET-MAD, and not DFT, 3 runs (140 atoms): 37 to 50 s each on 4 vCPUs (AMD EPYC).", "PBEsol relaxation, in VASP, 4 runs (140 atoms): 711 to 3,312 s each on 32 vCPUs (AMD EPYC, Intel Xeon).", "r²SCAN single point with optical matrix elements, in VASP, 3 runs (140 atoms): 820 to 1,634 s each on 32 vCPUs (AMD EPYC).", "PBEsol single point with optical matrix elements, in VASP, 3 runs (140 atoms): 643 to 1,220 s each on 32 vCPUs (AMD EPYC, Intel Xeon).", "LDA single point with optical matrix elements, in VASP, 3 runs (140 atoms): 618 to 835 s each on 32 vCPUs (AMD EPYC, Intel Xeon)."]}